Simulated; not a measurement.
{"formula": "InAlP2", "space_group": "P-4m2", "property": "a dopant's or impurity's charge states, levels and formation energy", "of": {"defect": "Hf on Al's site"}, "series": ["Guests on Al's site in InAlP2 (P-4m2)", "Hf on Al's site in different crystals"], "results": {"r²SCAN": {"method": {"name": "r²SCAN supercell at one k-point, searched from several starting structures in PBEsol, corrected for its size, and set against HSE06's band edges, with the energies of the states that are stable or nearly so from a larger supercell of 96 atoms", "program": "VASP 6.6.1 for the supercells and the alignment of the band edges, and our DFT code for the host's permittivities, gap in HSE06 and competing phases, with our own scripts for the search, the relaxations and the size correction", "known_error": "As it's run here, against 33 measured levels of 4d and 5d metals on a site (21 in Si or Ge), this method was 0.18 eV off on average, or 14% of the gap (35% at worst), and mostly too high, where guessing mid-gap is 26% off. Any that it didn't find in the gap (5) count as at its edge. That passed our mark. As it's run here, 16 levels of single donors were 0.12 eV from measured ones on average, or 39% of their mean depth. It gave no value for 4 more, which may be the harder ones. The tests of the method as it's run here weren't blind: the calculation, and our rules for which values count, were refined after results on those cases had been seen, though nothing was fitted to them. With earlier builds and no larger supercell, a blind test missed our pass mark on 20 donors, whose depths were 0.15 eV from measured ones on average (75% of the mean depth). Formation energies were checked only for 8 interstitial 3d metals in Si, and were 0.43 eV (16%) from measured ones on average, and mostly too low.", "formation_energies": "They are VASP's, all raised by 0.01 eV, which is our DFT code's difference from it on single points at a charge of +1, each with its own elements. That is because VASP's PAW files here are lighter."}, "values": {"host_band_gap_in_HSE06_eV": 2.27, "stable_charges": [1, 0], "further_charges_may_be_stable": true, "transition_levels": [{"charges": "+1/0", "rests_on": "the carrier's orbital in the distorted cell without it, which avoids self-interaction", "above_valence_band_eV": 1.66, "below_conduction_band_eV": 0.61, "kind": "electron localised at the defect"}], "formation_energy_with_fermi_level_at_valence_band_top_eV": {"+1": 0.72, "0": 2.38, "-1": 4.73}, "formation_energy_with_fermi_level_in_mid_gap_eV": 1.85, "growth_for_these_energies": {"favours_the_defect": "most", "chemical_potentials_from_elements_at_0_K_eV": {"Hf": -2.71, "Al": -1.33}, "in_equilibrium_with": ["the phases into which the crystal would decompose, in its place", "solid AlP from the Materials Project", "solid HfP from the Materials Project"]}, "unpaired_electrons": {"+1": 0, "0": 1}, "capture_of_a_carrier": {"charge_before": 0, "captures": "hole", "zero_phonon_line_eV": 1.66, "relaxation_energy_eV": 0.13, "mean_phonon_energy_meV": null, "huang_rhys_factor": null, "classical_barrier_to_nonradiative_capture_eV": null, "emission_peak_if_radiative_eV": 1.53, "emission_width_at_300_K_eV": 0.19}}, "bader_charges": {"method": "Bader's partition of r²SCAN's density in our DFT code, on VASP's structures and spins, in units of e. They are usually much smaller than formal charges.", "by_the_cell's_charge": {"+1": {"guest": 1.95, "atom_that_it_replaces": 2.2, "nearest_neighbours": [{"element": "P", "count": 4, "mean_charge": -1.44, "in_the_perfect_crystal": -1.59}]}}}, "second_code": {"method": "Our DFT code repeated the stable states in r²SCAN as single points on VASP's structures and spins, with its own PAW files and its own energies of the elements. It then searched each for a lower electronic state, with the spin free and the atoms held. The structures, the band edges, any change in a larger supercell and any hydrogen-like estimate are taken from the first calculation, so those aren't checked. For a localised carrier only the closed shell at its structure was repeated, since its energy is taken from that.", "levels_above_valence_band": {"(+1/0)": {"VASP_eV": 1.66, "dft_eV": 1.66, "difference_as_percent_of_the_gap": 0.2}}, "formation_energy_from_the_elements_in_mid_gap": {"VASP_eV": 0.46, "dft_eV": 0.47, "difference_as_percent": 3.3}, "search_by_charge": {"+1": "It found no state more than 0.05 eV lower."}}}, "HSE06": {"method": {"name": "HSE06 supercell at one k-point, with the atoms relaxed from where r²SCAN left them after a search in PBEsol, and corrected for its size, with r²SCAN's changes of energy in a larger supercell of 96 atoms", "program": "Our DFT code, after the semilocal runs in VASP 6.6.1, with our own scripts for the search, the relaxations and the size correction", "known_error": "As it's run here, against 33 measured levels of 4d and 5d metals on a site (21 in Si or Ge), this method was 0.12 eV off on average, or 10% of the gap (32% at worst), and mostly too high, where guessing mid-gap is 26% off. Any that it didn't find in the gap (6) count as at its edge. That passed our mark. As it's run here, 19 levels of single donors were 0.10 eV from measured ones on average, or 32% of their mean depth. It gave no value for 1 more, which may be the harder ones. The tests of the method as it's run here weren't blind: the calculation, and our rules for which values count, were refined after results on those cases had been seen, though nothing was fitted to them. With an earlier build of VASP, no larger supercell and the atoms held, a blind test missed our pass mark on 20 donors, whose depths were 0.13 eV from measured ones on average (59% of the mean depth)."}, "values": {"host_band_gap_eV": 2.27, "stable_charges": [1, 0], "further_charges_may_be_stable": true, "transition_levels": [{"charges": "+1/0", "above_valence_band_eV": 1.74, "below_conduction_band_eV": 0.52}], "capture_of_a_carrier": {"charge_before": 0, "captures": "hole", "zero_phonon_line_eV": 1.74, "relaxation_energy_eV": 0.13, "mean_phonon_energy_meV": null, "huang_rhys_factor": null, "classical_barrier_to_nonradiative_capture_eV": null, "emission_peak_if_radiative_eV": 1.61, "emission_width_at_300_K_eV": 0.19}}}, "DD-RSH-CAM": {"method": {"name": "DD-RSH-CAM supercell at one k-point, with the atoms relaxed from where r²SCAN left them after a search in PBEsol, and corrected for its size, with r²SCAN's changes of energy in a larger supercell of 96 atoms", "program": "Our DFT code, after the semilocal runs in VASP 6.6.1, with our own scripts for the search, the relaxations and the size correction", "known_error": "As it's run here, against 31 measured levels of 4d and 5d metals on a site (21 in Si or Ge), this method was 0.17 eV off on average, or 13% of the gap (32% at worst), and mostly too high, where guessing mid-gap is 25% off. Any that it didn't find in the gap (6) count as at its edge. That passed our mark. It gave no value for 2 more. As it's run here, 20 levels of single donors were 0.15 eV from measured ones on average, or 50% of their mean depth, and mostly too deep. The tests of the method as it's run here weren't blind: the calculation, and our rules for which values count, were refined after results on those cases had been seen, though nothing was fitted to them. With an earlier build of VASP, no larger supercell and the atoms held, a blind test missed our pass mark on 17 donors, whose depths were 0.19 eV from measured ones on average (79% of the mean depth)."}, "values": {"host_band_gap_eV": 2.38, "stable_charges": [1, 0, -1], "further_charges_may_be_stable": true, "transition_levels": [{"charges": "+1/0", "above_valence_band_eV": 1.8, "below_conduction_band_eV": 0.57}, {"charges": "0/-1", "above_valence_band_eV": 2.34, "below_conduction_band_eV": 0.03}], "capture_of_a_carrier": {"charge_before": 0, "captures": "hole", "zero_phonon_line_eV": 1.8, "relaxation_energy_eV": 0.13, "mean_phonon_energy_meV": null, "huang_rhys_factor": null, "classical_barrier_to_nonradiative_capture_eV": null, "emission_peak_if_radiative_eV": 1.67, "emission_width_at_300_K_eV": 0.19}}}}, "agreement": "The functionals r²SCAN, HSE06 and DD-RSH-CAM agree that this defect can turn positive (a donor level), but not on whether it can also turn negative (an acceptor level): in r²SCAN and HSE06 it is stable at a charge of +1 and 0; in DD-RSH-CAM at +1, 0 and −1. A level counts here however deep it is, and needn't dope the crystal. Further charges may be stable in each. The one level that can be compared is (+1/0): r²SCAN, HSE06 and DD-RSH-CAM put it 73%, 77% and 76% of the way up their gaps, and differ by 4% of the gap. These results aren't independent: the hybrids start from r²SCAN's structures and spins, or from each other's, and try no other charge, and r²SCAN takes HSE06's band edges.", "formation_energy_from_the_elements_in_mid_gap": {"about": "The guest comes from its element at 0 K, and any atom that it replaces returns to its own, so no compound limits their chemical potentials. The Fermi level is in the middle of HSE06's gap, and each method has its own lowest charge there. The elements have r²SCAN's structures and magnetic orders in each method, but for weak moments and moves worth under 0.05 eV, and any change that r²SCAN found in a larger supercell is added in each. Unless it's noted otherwise, the r²SCAN and rev-vdW-DF2 values are VASP's, shifted by our DFT code's difference from it on single points in r²SCAN. The HSE06 value comes from the same code and supercells as its levels, with no dispersion forces. The rev-vdW-DF2 value comes from single points in VASP on r²SCAN's structures and spins, at each charge within 0.5 eV of the lowest in r²SCAN. HSE06's and rev-vdW-DF2's formation energies haven't been checked against measurements. HSE06's value rests on elemental Hf, and a hybrid is poorly suited to a metal with partly filled d bands.", "r²SCAN": {"program": "VASP, shifted towards our DFT code", "charge": 1, "energy_eV": 0.47}, "HSE06": {"program": "our DFT code", "charge": 1, "energy_eV": 0.57, "by_charge_with_fermi_level_at_valence_band_top_eV": {"+1": -0.56, "0": 1.18}}, "rev-vdW-DF2": {"program": "VASP, shifted towards our DFT code", "charge": 1, "energy_eV": 0.78}, "agreement": {"on_the_sign": "they agree", "spread_eV": 0.31, "spread_as_percent_of_the_mean_size": 51}}, "explaining_quantities": {"about": "These are for the first supercell, and the charges that came out stable, except those whose energy is only an estimate. Each functional relaxes from the last one's structure, and stops once it's predicted to gain under 8 meV more (16 in r²SCAN, after its first step), so distances may be a few hundredths of an Å off its own minimum, or still the last one's. One k-point can split bonds that should be equal, by as much as 6% for a soft centre in a narrow gap, and so a splitting of that size doesn't show a real distortion. A guest's move off its site may be false too. Orbitals are Kohn–Sham ones at the supercell's one k-point, which misses the band edges, and count from that functional's own valence-band top with no correction for the cell's charge, so they aren't transition levels. The nearest atoms needn't all be bonded.", "host_band_edges_on_r²SCAN's_structure_with_the_mean_potentials_aligned": {"r²SCAN": {"valence_band_top_eV": 0.0, "conduction_band_bottom_eV": 1.92}, "HSE06": {"valence_band_top_eV": -0.27, "conduction_band_bottom_eV": 2.0}}, "host_static_permittivity_in_r²SCAN_principal_values": [10.9, 10.9, 11.0], "r²SCAN": {"moments_and_shares": "within VASP's atomic spheres", "nearest_atoms_of_the_replaced_atom_Å": {"P": [2.39, 2.39, 2.39, 2.39]}, "by_charge": {"+1": {"no_atom_moved_in_this_functional": true, "nearest_atoms_Å": {"P": [2.49, 2.5, 2.5, 2.5]}, "guest_off_its_site_Å": 0.01, "largest_move_of_a_host_atom_Å": 0.12, "the_cell's_moment_μB": 0, "highest_filled_orbital": {"eV": -0.45, "percent_on_the_guest": 2}, "lowest_empty_orbital": {"eV": 1.67, "percent_on_the_guest": 74}}, "0": {"nearest_atoms_Å": {"P": [2.51, 2.51, 2.51, 2.52]}, "guest_off_its_site_Å": 0.02, "largest_move_of_a_host_atom_Å": 0.14, "percent_of_the_trapped_carrier_on_the_guest": 76}}}, "HSE06": {"moments_and_shares": "Hirshfeld's and Voronoi's, in our DFT code", "nearest_atoms_of_the_replaced_atom_Å": {"P": [2.39, 2.39, 2.39, 2.39]}, "by_charge": {"+1": {"nearest_atoms_Å": {"P": [2.52, 2.52, 2.52, 2.52]}, "guest_off_its_site_Å": 0.01, "largest_move_of_a_host_atom_Å": 0.14, "the_cell's_moment_μB": 0, "highest_filled_orbital": {"eV": -0.48, "percent_on_the_guest": 1}, "lowest_empty_orbital": {"eV": 2.14, "percent_on_the_guest": 45}}, "0": {"nearest_atoms_Å": {"P": [2.53, 2.53, 2.53, 2.53]}, "guest_off_its_site_Å": 0.01, "largest_move_of_a_host_atom_Å": 0.15, "the_cell's_moment_μB": 1, "moment_on_the_guest_μB": 0.6, "highest_filled_orbital": {"eV": 1.58, "percent_on_the_guest": 51}, "lowest_empty_orbital": {"eV": 2.54, "percent_on_the_guest": 7}}}}, "DD-RSH-CAM": {"moments_and_shares": "Hirshfeld's and Voronoi's, in our DFT code", "nearest_atoms_of_the_replaced_atom_Å": {"P": [2.39, 2.39, 2.39, 2.39]}, "by_charge": {"+1": {"nearest_atoms_Å": {"P": [2.52, 2.52, 2.52, 2.52]}, "guest_off_its_site_Å": 0.01, "largest_move_of_a_host_atom_Å": 0.14, "the_cell's_moment_μB": 0, "highest_filled_orbital": {"eV": -0.48, "percent_on_the_guest": 1}, "lowest_empty_orbital": {"eV": 2.28, "percent_on_the_guest": 45}}, "0": {"nearest_atoms_Å": {"P": [2.53, 2.53, 2.53, 2.53]}, "guest_off_its_site_Å": 0.01, "largest_move_of_a_host_atom_Å": 0.15, "the_cell's_moment_μB": 1, "moment_on_the_guest_μB": 0.6, "highest_filled_orbital": {"eV": 1.55, "percent_on_the_guest": 51}, "lowest_empty_orbital": {"eV": 2.66, "percent_on_the_guest": 6}}, "-1": {"nearest_atoms_Å": {"P": [2.52, 2.52, 2.53, 2.53]}, "guest_off_its_site_Å": 0.02, "largest_move_of_a_host_atom_Å": 0.15, "the_cell's_moment_μB": 2, "moment_on_the_guest_μB": 0.99, "highest_filled_orbital": {"eV": 2.12, "percent_on_the_guest": 41}, "lowest_empty_orbital": {"eV": 2.71, "percent_on_the_guest": 5}}}}}, "structure": {"host": {"relaxed_in": "r²SCAN", "relaxed_by": "our DFT code", "cell": {"a": 4.016, "c": 5.694}, "sites": [["In", "1a", 0, 0, 0], ["Al", "1c", 0.5, 0.5, 0.5], ["P", "2g", 0, 0.5, 0.2724]], "starting_structure": "a calculated one, made by putting other elements into a structure from the Materials Project or the Crystallography Open Database and relaxing it with the learned potential PET-OMat"}, "defect_in_r²SCAN": {"supercell_vectors_Å": [[-4.016, -8.033, -5.694], [4.016, -8.033, 5.694], [-8.033, 4.016, 5.694]], "the_16_nearest_atoms_from_the_guest_by_charge_Å": {"+1": [["P", -2.1, 0.01, -1.35], ["P", 2.1, 0.01, -1.35], ["P", 0.0, 2.11, 1.34], ["P", 0.0, -2.11, 1.35], ["In", 2.06, -2.01, 2.86], ["Al", 0.01, -4.06, -0.03], ["In", -2.05, -2.01, 2.87], ["In", 2.05, 2.02, 2.87], ["In", 2.01, -2.04, -2.89], ["Al", -0.01, 4.07, -0.03], ["In", -2.05, 2.02, 2.88], ["Al", 4.07, 0.01, 0.01], ["Al", -4.08, 0.0, 0.0], ["In", -2.01, -2.04, -2.89], ["In", -2.01, 2.05, -2.9], ["In", 2.02, 2.06, -2.89]], "0": [["P", -0.01, 2.11, 1.35], ["P", -2.14, 0.0, -1.32], ["P", 2.14, 0.02, -1.32], ["P", -0.01, -2.11, 1.37], ["In", 2.02, -2.02, -2.84], ["In", -2.02, 2.02, -2.85], ["In", -2.03, -2.03, -2.85], ["In", 2.02, 2.04, -2.85], ["In", 2.01, 2.03, 2.88], ["In", 2.02, -2.02, 2.88], ["Al", 0.01, -4.06, 0.03], ["In", -2.03, 2.02, 2.88], ["Al", -0.02, 4.06, 0.02], ["In", -2.03, -2.02, 2.89], ["Al", 4.09, 0.02, 0.03], ["Al", -4.1, 0.0, 0.01]]}}}, "notes": {"on all the methods": ["Charges from +1 to −1 were calculated, in a supercell of 48 atoms whose images lie 10.6 Å apart. There, at one mean-value k-point, away from Γ, VASP relaxed 23 defect structures with PBEsol, and then, with r²SCAN, the best at each charge that the defect held. A relaxation stops, often at its first step in the second functional, once it is predicted to gain under 4 meV more in the first or 8 meV in the second (16 after its first step), and that gain is counted. One that runs out of steps may have up to 50 meV left. The size correction (after Kumagai and Oba) uses a static permittivity of 10.9 to 11.0 by axis. Of the structures in PBEsol, 12 began from random distortions, at charges of +1, 0 and −1. Where PBEsol left other forms near the best there, the lowest few were relaxed in r²SCAN too. That stage found no clearly lower state that is counted.", "Only the nearest neighbours are listed, so longer bonds may be left out.", "Every value leaves out spin–orbit coupling, which in r²SCAN narrows the host's gap by 0.05 eV (3%). It is strong in the 5d shell of Hf, so any level or spin that involves that shell is less sure.", "The host was relaxed with its symmetry kept. On a coarser k-mesh that both codes took, VASP's gap with the supercell's PAW files differs from our DFT code's in HSE06 by +0.003 eV (+0.1%), and in DD-RSH-CAM by +0.011 eV (+0.5%).", "DD-RSH-CAM's share of exact exchange comes from the electronic permittivity in r²SCAN, and wasn't made self-consistent. Fitted to the screening in the random-phase approximation on r²SCAN's bands, its inverse range is 1.22 Å⁻¹.", "The search can still miss a lower structure. In 91 settled defects of a random sample, twelve further random starting structures at each charge that they held lowered the least energy at some Fermi level by over 0.1 eV in 11, in r²SCAN's first supercell. The median of those falls was 0.4 eV (17% of the gap), and the largest 1.9 eV. Counting unstable charges too, 27 of 424 states fell by over 0.1 eV. This record's values include no such further random structures.", "To scale any error here, 0.1 eV is 4.4% of this crystal's gap in HSE06. The tests and other runs of ours that the methods' notes cite mostly used earlier builds of the programs."], "on r²SCAN": ["Aligned by the mean electrostatic potential, HSE06's valence-band top lies 0.27 eV below r²SCAN's, and its conduction-band bottom 0.08 eV above r²SCAN's, whose gap is 1.92 eV with the supercell's settings. Unless it is said below, a deep level stays put while those edges move, so its depth changes by that edge's shift.", "With r²SCAN, VASP also relaxed the states that are stable or nearly so in a larger supercell, of 96 atoms whose images lie 13.9 Å apart, and corrected them likewise. That changed their energies by +0.05 eV at +1, +0.06 eV at 0, +0.09 eV at 0 with the electron trapped and −0.12 eV at −1. The results include those changes, while the structures and the relaxation that follows a capture are the first cell's. Any other charge takes the change of the nearest one that was repeated without a trapped carrier. Counting from the valence-band top, the first cell alone gave (+1/0) at 1.62 eV.", "At the level (+1/0) the electron is localised on a single Hf (one with 4 P neighbours). Its energy is taken from the orbital that it fills, in the distorted cell with that orbital empty, since r²SCAN would spread it out, and moves with the conduction-band bottom from r²SCAN to HSE06. It isn't known whether the defect can turn negative, since no starting structure put a second electron into the first one's distortion.", "At a charge of +1, it has 4 P at 2.50 Å, where Al had 4 P at 2.39 Å. At a charge of 0 the defect has the localised electron. 76% of its orbital is on one Hf. The Hf's 4 bonds to P, of 2.50 Å, lengthen by 0.02 Å.", "These energies put the crystal 14 meV per atom above its competing phases of other formulas, which is within the functional's error, so it is taken as level with them, which narrows the chemical potentials' range or fixes them.", "At a charge of 0 the defect can capture a hole from the valence-band top, which frees 1.66 eV. The atoms then move, by 1.3 amu^½ Å in mass-weighted distance, and give 0.13 eV to phonons, so the emission peaks at 1.53 eV. Of that relaxation, 0.06 eV is the correction for the cell's size, mostly for the ions' polarisation beyond it. The motion and its forces are only those within the cell. They relax too little within the cell for the phonons' energy to be told from noise, but by a classical estimate the band is 0.19 eV wide at half its height at 300 K. As it came, that energy is 36 meV, for a Huang–Rhys factor of 3.6, which is only for information. The two states' parabolas cross 4.5 eV up, which is the classical barrier to capture without light. Any error in HSE06's gap passes into these energies. This isn't the light of a transition within Hf's own d or f shells, which wasn't calculated. With so little relaxation the barrier can't be told from noise either. In our tests of an earlier version of this method in GaN, emission peaks were 0.15 to 0.9 eV too low, or 4 to 26% of its gap.", "Where Hf has a partly filled d or f shell, its levels are less sure, since r²SCAN misplaces such a shell.", "The chemical potentials rest on energies at 0 K in r²SCAN, by our DFT code, of the elements, the host and any competing phases, each relaxed within its symmetry and searched for lower magnetic states in small cells. Those phases were picked from lists of known and predicted crystals by earlier calculations and learned potentials' estimates, so one may have been missed. Unmeasured cells that seem to be only the host with a little of the guest weren't counted.", "The formation energy depends only on the difference between the two chemical potentials, and other pairs may give the same."], "on HSE06": ["Our DFT code then relaxed the perfect cell and four of the defect's structures in HSE06, on the same lattice. The perfect cell's atoms hardly moved. The valence-band top and the gap of 2.27 eV are HSE06's by our DFT code for the crystal's own cell, whose atoms were relaxed likewise, but on a k-mesh and with its symmetry kept. That hardly changed the gap.", "At each structure's end our DFT code searched for a lower electronic state, with the net spin free. The atoms were held in that search, so it can miss a state that is lower only once they have moved. For the states that count it found none more than 0.03 eV lower.", "With r²SCAN, VASP also relaxed the states that are stable or nearly so in a larger supercell, of 96 atoms whose images lie 13.9 Å apart, and corrected them likewise. That changed their energies by +0.05 eV at +1, +0.09 eV at 0 and −0.12 eV at −1. HSE06 wasn't run in that cell, and its energies at those charges are given the same changes. Any other charge takes the change of the nearest one that was repeated without a trapped carrier. Where its own electron is spread and not trapped, that state takes the change of the one without it.", "As the Fermi level rises through the gap, the defect's charge goes from +1 to 0. (+1/0) lies 1.74 eV above the valence-band top and 0.52 eV below the conduction-band bottom. No negative state was found to be stable in the gap (but no starting structure put a second electron into the first one's distortion).", "Counting from the valence-band top, the study from r²SCAN's energies, in the same gap, has (+1/0) at 1.66 eV. That study's energy at a charge of 0 isn't plain r²SCAN's, whose self-interaction tends to spread a carrier. The trapped electron's energy is taken from its orbital, as calculated in the same structure without that carrier.", "At a charge of +1, it has 4 P at 2.52 Å, where Al had 4 P at 2.39 Å. At a charge of 0, with one unpaired electron and 60% of the atoms' spin on one Hf, it has 4 P at 2.53 Å, where Al had 4 P at 2.39 Å.", "The defect's own relaxation in HSE06 gained 0.01 eV at +1, 0.00 eV at 0 and 0.01 eV at −1. With self-interaction taken out, the study in r²SCAN traps an electron 0.61 eV from the conduction-band bottom, at a charge of 0. Methods can differ by half an eV or more on such a carrier, even on one structure.", "At a charge of 0 the defect can capture a hole from the valence-band top, which frees 1.74 eV. The atoms then move, by 1.3 amu^½ Å in mass-weighted distance, and give 0.13 eV to phonons, so the emission peaks at 1.61 eV. Of that relaxation, 0.06 eV is the correction for the cell's size, mostly for the ions' polarisation beyond it. The motion and its forces are only those within the cell. They relax too little within the cell for the phonons' energy to be told from noise, but by a classical estimate the band is 0.19 eV wide at half its height at 300 K. As it came, that energy is 38 meV, for a Huang–Rhys factor of 3.5, which is only for information. The two states' parabolas cross 5.0 eV up, which is the classical barrier to capture without light. Any error in HSE06's gap passes into these energies. This isn't the light of a transition within Hf's own d or f shells, which wasn't calculated. With so little relaxation the barrier can't be told from noise either. This hybrid's light, as it's calculated here, wasn't checked against measurement.", "Where Hf has a partly filled d or f shell, its levels are less sure, since its starting structures and spins come from semilocal functionals, and a hybrid too can misplace such a shell."], "on DD-RSH-CAM": ["Our DFT code then relaxed the perfect cell and four of the defect's structures in DD-RSH-CAM, on the same lattice. The perfect cell's atoms moved by up to 0.01 Å, which gained 0.00 eV, and the defect's structures were given the same moves beforehand. The valence-band top and the gap of 2.38 eV are DD-RSH-CAM's by our DFT code for the crystal's own cell, whose atoms were relaxed likewise, but on a k-mesh and with its symmetry kept. That hardly changed the gap. DD-RSH-CAM's share of exact exchange falls from 100% at short range to 12% at long range, which is the inverse of the crystal's electronic permittivity, and is half way between at 0.4 Å.", "At each structure's end our DFT code searched for a lower electronic state, with the net spin free. The atoms were held in that search, so it can miss a state that is lower only once they have moved. For the states that count it found none more than 0.03 eV lower.", "With r²SCAN, VASP also relaxed the states that are stable or nearly so in a larger supercell, of 96 atoms whose images lie 13.9 Å apart, and corrected them likewise. That changed their energies by +0.05 eV at +1, +0.09 eV at 0 and −0.12 eV at −1. DD-RSH-CAM wasn't run in that cell, and its energies at those charges are given the same changes. Any other charge takes the change of the nearest one that was repeated without a trapped carrier. Where its own electron is spread and not trapped, that state takes the change of the one without it.", "As the Fermi level rises through the gap, the defect's charge goes from +1 to 0, then −1. (+1/0) lies 1.80 eV above the valence-band top and 0.57 eV below the conduction-band bottom. (0/−1) lies 2.34 eV above the valence-band top and 0.03 eV below the conduction-band bottom.", "Counting from the valence-band top, the study from r²SCAN's energies, in HSE06's gap of 2.3 eV, has (+1/0) at 1.66 eV. That puts (+1/0) 0.61 eV below HSE06's conduction-band bottom. That study's energy at a charge of 0 isn't plain r²SCAN's, whose self-interaction tends to spread a carrier. The trapped electron's energy is taken from its orbital, as calculated in the same structure without that carrier.", "At a charge of +1, it has 4 P at 2.52 Å, where Al had 4 P at 2.39 Å. At a charge of 0, with one unpaired electron and 60% of the atoms' spin on one Hf, it has 4 P at 2.53 Å, where Al had 4 P at 2.39 Å. At a charge of −1, with two unpaired electrons and 50% of the atoms' spin on one Hf, it has 4 P at 2.53 Å, where Al had 4 P at 2.39 Å.", "The defect's own relaxation in DD-RSH-CAM gained 0.01 eV at +1, 0.00 eV at 0 and 0.01 eV at −1. With self-interaction taken out, the study in r²SCAN traps an electron 0.61 eV from the conduction-band bottom, at a charge of 0. Methods can differ by half an eV or more on such a carrier, even on one structure.", "At a charge of 0 the defect can capture a hole from the valence-band top, which frees 1.80 eV. The atoms then move, by 1.3 amu^½ Å in mass-weighted distance, and give 0.13 eV to phonons, so the emission peaks at 1.67 eV. Of that relaxation, 0.06 eV is the correction for the cell's size, mostly for the ions' polarisation beyond it. The motion and its forces are only those within the cell. They relax too little within the cell for the phonons' energy to be told from noise, but by a classical estimate the band is 0.19 eV wide at half its height at 300 K. As it came, that energy is 38 meV, for a Huang–Rhys factor of 3.4, which is only for information. The two states' parabolas cross 5.4 eV up, which is the classical barrier to capture without light. Any error in DD-RSH-CAM's gap passes into these energies. This isn't the light of a transition within Hf's own d or f shells, which wasn't calculated. With so little relaxation the barrier can't be told from noise either. This hybrid's light, as it's calculated here, wasn't checked against measurement.", "Where Hf has a partly filled d or f shell, its levels are less sure, since its starting structures and spins come from semilocal functionals, and a hybrid too can misplace such a shell.", "No starting structure put a second electron into the first one's distortion, so a state with two may lie lower than any here, which would deepen its level or add one.", "The level (0/−1) lies so near the conduction-band bottom that the charge −1 may not be stable."]}, "run_times": ["HSE06 single point, with a search for lower states, in our DFT code, 2 runs (48 atoms): 66 to 122 s each on 8 vCPUs (AMD EPYC, Intel Xeon).", "HSE06 relaxation, with a search for lower states, in our DFT code, 5 runs (48 atoms): 31 to 369 s each on 8 vCPUs (AMD EPYC, Intel Xeon).", "HSE06 band edges of the host in our DFT code (4 atoms): 3 s on 16 vCPUs (AMD EPYC).", "HSE06 relaxation of the host's own cell in our DFT code (4 atoms): 10 s on 8 vCPUs (Intel Xeon).", "HSE06 band edges of the host in our DFT code (4 atoms): 5 s on 8 vCPUs (AMD EPYC).", "DD-RSH-CAM single point, with a search for lower states, in our DFT code, 2 runs (48 atoms): 85 to 178 s each on 8 vCPUs (AMD EPYC, Intel Xeon).", "DD-RSH-CAM relaxation, with a search for lower states, in our DFT code, 5 runs (48 atoms): 56 to 826 s each on 8 vCPUs (AMD EPYC, Intel Xeon).", "DD-RSH-CAM band edges of the host in our DFT code (4 atoms): 5 s on 16 vCPUs (AMD EPYC).", "DD-RSH-CAM relaxation of the host's own cell in our DFT code (4 atoms): 28 s on 8 vCPUs (Intel Xeon).", "DD-RSH-CAM band edges of the host in our DFT code (4 atoms): 12 s on 8 vCPUs (Intel Xeon).", "HSE06 single point of a reference in our DFT code, 2 runs (1 to 2 atoms): 11 to 21 s each on 8 vCPUs (AMD EPYC).", "r²SCAN single point, with a search for lower states, in our DFT code, 3 runs (48 atoms): 29 to 98 s each on 8 vCPUs (AMD EPYC, Intel Xeon).", "r²SCAN single point of a reference in our DFT code, 2 runs (1 to 2 atoms): 5 to 7 s each on 8 vCPUs (AMD EPYC, Intel Xeon)."]}